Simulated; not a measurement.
{"formula": "Nb0.5Ta0.5C", "space_group": "Fm-3m", "property": "random alloy", "of": {"alloy": "Nb1-xTaxC", "x": 0.5}, "method": {"name": "r²SCAN on a special quasirandom cell of 60 atoms, at 0 K and without the entropy of mixing", "program": "The DFT code, and icet 4.0 for the arrangement", "known_error": "We have no test on such alloys, and in our tests on eight alloys of two metals, the mixing energy missed the measured or fitted one by 17 meV per atom on average, and by 48 in Cu–Au."}, "notes": ["Neither end member was found to have moments, and the cell was calculated without spin.", "The distances are means over each shared site's 6 nearest atoms.", "The formation energy is relative to bcc Ta, bcc Nb and graphite."], "caution": "Some of these results are doubtful; see the notes after them.", "values": {"mixing_energy_meV_per_atom": -4.1, "interaction_parameter_eV_per_shared_site": -0.033, "formation_energy_eV_per_atom": -0.666, "density_g_per_cm3": 11.06, "volume_Å3_per_atom": 11.18, "volume_above_vegards_law_percent": 0.0, "mean_nearest_neighbour_distances_Å": {"Nb–C": 2.24, "Ta–C": 2.23}}, "structure": {"cell": {"a": 4.472}, "sites": [[{"Nb": 0.5, "Ta": 0.5}, "4a", 0, 0, 0], ["C", "4b", 0.5, 0.5, 0.5]], "relaxed_in": "r²SCAN", "starting_structure": "one between the relaxed NbC and TaC, both begun in the structure of NbC, which is a measured one from the Crystallography Open Database"}, "ground_state": {"method": "r²SCAN", "program": "dft", "energy_above_hull_meV_per_atom": 20}, "notes_on_the_results": {"notes": ["By a learned potential, NbC would distort in this structure and gain 1 meV per atom. Its energy and volume leave that out, while the alloy's cell was free to distort, so the mixing energy may be too low, and the departure from Vegard's law may be the distortion's.", "Among measured and predicted phases the hull is of TaNbC2 (P6_3/mmc), and lies 24 meV per atom below the end members in this structure, from which the mixing energy is taken.", "The mixing energy takes the end members on the cell's own k-points, and would be −3.7 meV per atom with them on their usual meshes. In our tests on small cells of metals, the k-points left errors of up to 4 meV per atom in the mixing energy.", "The structure is the supercell's average, in NbC's symmetry, and the atoms lie up to 0.03 Å from its sites. A learned potential took the relaxation's first steps, and DFT finished it.", "The crystal lies 20 meV per atom above another structure of this formula, one from our own calculations in space group P6_3/mmc. That structure has a formation energy of −0.686 eV per atom and 11.2 Å³ per atom, and is listed with 8 atoms in its primitive cell. On its own mesh of k-points, that structure's gap is zero in r²SCAN."]}, "run_times": {"this_property": ["r²SCAN single point, 10 runs (2 atoms): from 2 s (13×13×13 k-mesh, spin-polarised, light settings) to 11 s (4,500 k-points) on 4 vCPUs (AMD EPYC), summing to 48 s.", "r²SCAN single point (60 atoms, 150 k-points): 3.3 min on 16 vCPUs (AMD EPYC).", "r²SCAN relaxation, 4 runs (2 atoms): from 3 s (21×21×21 k-mesh, 2 steps) to 6 s (16×16×16 k-mesh, 4 steps) on 4 vCPUs (AMD EPYC), summing to 18 s.", "r²SCAN relaxation (60 atoms, 64 k-points, 5 steps): 2.6 min on 16 vCPUs (AMD EPYC).", "r²SCAN single point with band energies, 2 runs (2 atoms, bands at 298 k-points): 3 s (12×12×12 k-mesh) and 5 s (2,000 k-points) on 4 vCPUs (AMD EPYC).", "The learned potential PET-MAD, first guess at the structure, which DFT may not use (2 atoms): 10 s on 4 vCPUs (Intel Xeon).", "The learned potential PET-MAD, relaxations of the shaken end members, with the choice of their supercell (60 atoms): 36 s on 4 vCPUs (Intel Xeon).", "icet and the learned potential PET-MAD, search for a special quasirandom structure, and its relaxation to start DFT from (60 atoms): 58 s on 4 vCPUs (AMD EPYC).", "Together these used 1.8 vCPU-hours.", "Its runs, timed or not, include those on its pure end members."]}}